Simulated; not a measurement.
{"what": "Decomposition of SiCl3OH in the gas", "formula": "SiHOCl3", "about": "The first step by which one uncharged molecule falls into two, in the gas, which competes with atomic layer deposition. Routes of several steps, chains of radicals, reactions between molecules and those on surfaces weren't searched, and any of them can be far faster. The molecule is a precursor, a co-reactant or a possible by-product of a cycle that deposits a conductor, and may never have been made. Formulas show which atoms are joined, and no multiple bonds.", "method": {"program": "The DFT code, in Gaussian basis sets, with all electrons and scalar relativity (X2C), but for the values that are marked as in plane waves.", "search": "The learned potential OrbMol-v2 searched each species' shapes, conformers and spins. It also ranked the breaking of every bond outside a ring, and the usual eliminations, in which an atom or group moves through a ring of up to six to another that then leaves. It sought the saddles of up to six with low products. DFT followed the loss of each ligand from a metal, and what the potential found likeliest of the rest. Retro-ene steps, those that break two bonds of a ring, and most within one alkyl group weren't searched.", "structures": "The lowest few forms of each low spin, and the saddles, were relaxed in PBE0-D3(BJ), which also gave the harmonic vibrations. That used x2c-TZVPPall on C and H, and the energies' basis on other atoms.", "energies": "Single points on those structures, each with a search for lower electronic states, in x2c-TZVPPall (quadruple zeta from K on) with added diffuse functions, and with no counterpoise correction. Open shells are unrestricted, and so is a singlet where that lowers it. Each species has the spin that is lowest in ωB97M-V, which is the main method, and a saddle has the molecule's. ωB97M(2) is a double hybrid, which can fail badly for a partly filled d shell.", "CCSD(T)": "On restricted Hartree–Fock orbitals, in x2c-TZVPPall, plus MP2's change on going to x2c-QZVPPall with added diffuse functions. Hf to Hg instead have cc-pwCVTZ-PP and cc-pwCVQZ-PP, with core potentials. The valence is correlated, with any shells just under it. It isn't extrapolated to a complete basis.", "plane_waves": "Four functionals that are used on metals' surfaces are shown for comparison, and enter no rate. They are PAW single points on the same structures and spins, with 10 Å or more between periodic images, and cutoffs centred on 510 or 570 eV. RPBE has no dispersion, and optB88-vdW is close kin to rev-vdW-DF2, so their agreement shows little.", "thermal_terms": "An ideal gas of rigid rotors with unscaled harmonic vibrations, in one conformer. The entropy of modes under about 100 cm⁻¹ is damped by Grimme's formula. All the methods share these terms, and the spin–orbit shift.", "charges_and_bond_orders": "Intrinsic charges come from the DFT code's own form of intrinsic atomic orbitals, and bond orders are Wiberg–Mayer indices in similar orbitals.", "rates": "A channel with a saddle has transition-state theory's rate, with no tunnelling. One without is a rough ceiling, as no path was calculated: the equilibrium constant, times the rate at which its products would rejoin at every collision of hard spheres 5 Å across. That ceiling and kT/h cap every channel. A barrier to rejoining, a change of spin or the need to line up can make the real rate lower by powers of ten. Each is then slowed to 100 Pa of N2 by Lindemann and Hinshelwood's formula, with strong collisions and harmonic states. They're forward rates alone, and an error of 10 kJ/mol changes one 8-fold at 300 °C. The shared entropies' error can be tenfold too, and isn't in the spread."}, "check_against_measurements": "A check on 9 measured activation energies (of β-hydride elimination from alkyls of B, Al and Ga, and of the decay of SiH4, Si2H6 and GeH4) missed its marks, as only 5 gave a saddle in PBE0. With ωB97M-V added for such saddles, 9 of the same cases give one, and ωB97M-V is off by a mean of 10 kJ/mol (6.3%), and most on Si2H6, whose saddle lies under its products. Its changes between like molecules are 83% off, and too few are clear for a verdict. On 36 measured main-group bond enthalpies (nearly all to H, halogens or alkyls, and none of them to Ga or In), ωB97M-V is off by a mean of 10 kJ/mol (3.1%), and passes the marks that were set beforehand. Those had too few cases like this molecule's fastest channel to check it. Against 5 measured rates of silanes' and aluminium alkyls' eliminations at high pressure, the rates were off by a mean factor of 18.1 in ωB97M-V, 19.8 in PBE0-D3(BJ) and 86.0 in r²SCAN-D4. As free-energy barriers, in ωB97M-V, 8 differences between them of over 0.2 eV (0.68 on average) were 29% off, and 100% had the right sign. So ωB97M-V missed our pass mark (tenfold, with differences under 50% off and 85% right in sign). No transition metal's rate was checked, nor the slowing at low pressure.", "searched": {"starts_of_the_molecule": 24, "channels_ranked_by_the_learned_potential": 6, "saddles_sought": 1, "saddles_that_it_found": 1}, "channels": [{"reaction": "SiCl3OH → SiCl2O + HCl", "how": "Cl moves from Si to H through a ring of 4 atoms, and the bond between that H and O breaks", "products_less_the_molecule": {"enthalpy_at_298_K_kJ_per_mol": {"ωB97M-V": 285.3, "PBE0-D3(BJ)": 288.5, "r²SCAN-D4": 280.5, "ωB97M(2)": 277.4, "CCSD(T)": 278.7}, "agreement": "They agree on its sign, and span 11 kJ/mol, or 4% of ωB97M-V's.", "the_same_in_plane_waves": {"rev-vdW-DF2": 253.8, "r²SCAN+rVV10": 282.9, "optB88-vdW": 253.6, "RPBE": 230.8}, "PBE0-D3(BJ)_entropy_at_298_K_and_1_bar_J_per_mol_K": 137}, "saddle": {"notes": "It's the lowest of 16 tries with the learned potential, refined in ωB97M-V. It was followed downhill to both sides in ωB97M-V. PBE0-D3(BJ) gave no saddle, so for this barrier the molecule's structure and vibrations are ωB97M-V's too. In ωB97M-V's enthalpy it lies below the separate products.", "over_the_molecule": {"enthalpy_at_298_K_kJ_per_mol": {"ωB97M-V": 250.8, "PBE0-D3(BJ)": 248.0, "r²SCAN-D4": 240.7, "ωB97M(2)": 248.7, "CCSD(T)": 252.0}, "agreement": "They agree on its sign, and span 11 kJ/mol, or 4% of ωB97M-V's.", "the_same_in_plane_waves": {"rev-vdW-DF2": 219.6, "r²SCAN+rVV10": 240.8, "optB88-vdW": 220.7, "RPBE": 217.9}, "ωB97M-V_entropy_at_298_K_and_1_bar_J_per_mol_K": -1}, "in_ωB97M-V": {"imaginary_wavenumber_cm⁻¹": 246, "breaking": [{"bond": "Si–Cl", "length_Å": 2.545, "PBE0_order": 0.28}, {"bond": "O–H", "length_Å": 1.791, "PBE0_order": 0.1}], "forming": [{"bond": "Cl–H", "length_Å": 1.337, "PBE0_order": 0.78}], "atoms_Å": "O 0.000 0.000 0.000; H 0.385 1.652 -0.577; Si -1.072 0.043 -1.084; Cl -0.895 -0.827 -2.889; Cl -0.174 2.379 -1.550; Cl -3.018 0.419 -0.740"}}, "forward_rate_at_300_°C": {"log10_per_s_in_100_Pa_of_N2": {"ωB97M-V": -10.1, "PBE0-D3(BJ)": -10.0, "r²SCAN-D4": -9.3, "ωB97M(2)": -9.8, "CCSD(T)": -10.1}, "in_ωB97M-V": {"at_high_pressure": {"log10_per_s": -10.0, "Arrhenius_energy_kJ_per_mol": 253, "log10_of_the_prefactor_per_s": 13.1}, "log10_of_the_share_of_10_Pa_of_this_reactant_that_this_step_alone_would_split_at_equilibrium": -7.4}}}, {"reaction": "SiCl3OH → SiCl2OH + Cl", "how": "a covalent bond breaks", "products_less_the_molecule": {"enthalpy_at_298_K_kJ_per_mol": {"ωB97M-V": 474.7, "PBE0-D3(BJ)": 456.0, "r²SCAN-D4": 454.4, "ωB97M(2)": 469.8, "CCSD(T)": 464.6}, "agreement": "They agree on its sign, and span 20 kJ/mol, or 4% of ωB97M-V's.", "the_same_in_plane_waves": {"rev-vdW-DF2": 446.2, "r²SCAN+rVV10": 456.4, "optB88-vdW": 441.5, "RPBE": 417.7}, "spin–orbit_shift_within_those_kJ_per_mol (only degenerate radicals' and atoms' first-order lowering)": -3.7, "PBE0-D3(BJ)_entropy_at_298_K_and_1_bar_J_per_mol_K": 147}, "ceiling_on_the_forward_rate_at_300_°C": {"log10_per_s_in_100_Pa_of_N2": {"ωB97M-V": -25.8, "PBE0-D3(BJ)": -24.1, "r²SCAN-D4": -23.9, "ωB97M(2)": -25.3, "CCSD(T)": -24.8}, "in_ωB97M-V": {"at_high_pressure": {"log10_per_s": -25.7, "Arrhenius_energy_kJ_per_mol": 473, "log10_of_the_prefactor_per_s": 17.4}, "log10_of_the_share_of_10_Pa_of_this_reactant_that_this_step_alone_would_split_at_equilibrium": -15.8}}}, {"reaction": "SiCl3OH → SiCl3O + H", "how": "a covalent bond breaks", "products_less_the_molecule": {"enthalpy_at_298_K_kJ_per_mol": {"ωB97M-V": 511.4, "PBE0-D3(BJ)": 496.3, "r²SCAN-D4": 491.5, "ωB97M(2)": 514.7, "CCSD(T)": 517.2}, "agreement": "They agree on its sign, and span 26 kJ/mol, or 5% of ωB97M-V's.", "the_same_in_plane_waves": {"rev-vdW-DF2": 499.9, "r²SCAN+rVV10": 492.0, "optB88-vdW": 492.4, "RPBE": 471.4}, "PBE0-D3(BJ)_entropy_at_298_K_and_1_bar_J_per_mol_K": 115}, "ceiling_on_the_forward_rate_at_300_°C": {"log10_per_s_in_100_Pa_of_N2": {"ωB97M-V": -30.0, "PBE0-D3(BJ)": -28.6, "r²SCAN-D4": -28.2, "ωB97M(2)": -30.3, "CCSD(T)": -30.5}, "in_ωB97M-V": {"at_high_pressure": {"log10_per_s": -30.0, "Arrhenius_energy_kJ_per_mol": 511, "log10_of_the_prefactor_per_s": 16.6}, "log10_of_the_share_of_10_Pa_of_this_reactant_that_this_step_alone_would_split_at_equilibrium": -18.3}}}], "these_channels_together": {"conditions": "10 Pa of the vapour in 100 Pa of N2. In ωB97M-V at 300 °C the fastest is SiCl3OH → SiCl2O + HCl, which has the rate of its saddle. It's for single molecules, with no oligomer counted.", "fastest_of_them_at_300_°C": "the same in every method", "log10_of_the_forward_rate_per_s": {"100 °C": {"ωB97M-V": -23.0, "PBE0-D3(BJ)": -23.4, "r²SCAN-D4": -22.3, "ωB97M(2)": -22.1, "CCSD(T)": -22.5}, "200 °C": {"ωB97M-V": -15.0, "PBE0-D3(BJ)": -15.1, "r²SCAN-D4": -14.2, "ωB97M(2)": -14.6, "CCSD(T)": -15.0}, "300 °C": {"ωB97M-V": -10.1, "PBE0-D3(BJ)": -10.0, "r²SCAN-D4": -9.3, "ωB97M(2)": -9.8, "CCSD(T)": -10.1}, "400 °C": {"ωB97M-V": -6.7, "PBE0-D3(BJ)": -6.6, "r²SCAN-D4": -6.0, "ωB97M(2)": -6.4, "CCSD(T)": -6.7}}, "spread_across_methods_in_powers_of_ten": {"100 °C": 1.3, "200 °C": 0.8, "300 °C": 0.8, "400 °C": 0.6}, "°C_at_which_the_forward_rate_reaches_0.01_per_s": {"ωB97M-V": 615, "PBE0-D3(BJ)": 610, "r²SCAN-D4": 585, "ωB97M(2)": 600, "CCSD(T)": 610}, "°C_at_which_SiCl3OH → SiCl2O + HCl_alone_would_split_1%_of_10_Pa_of_its_reactant_at_equilibrium": {"ωB97M-V": 715, "PBE0-D3(BJ)": 730, "r²SCAN-D4": 700, "ωB97M(2)": 690, "CCSD(T)": 695}}, "species": [{"species": "SiCl3OH", "spin_in_ωB97M-V": "singlet", "in_PBE0-D3(BJ)": {"bond_lengths_Å": {"O–H": [0.96], "Si–O": [1.62], "Si–Cl": [2.02, 2.03]}, "dipole_moment_D": 1.58, "highest_filled_level_eV": -9.34, "orbital_gap_eV": 8.69, "zero_point_energy_kJ_per_mol": 51.9, "entropy_at_298_K_J_per_mol_K": 352, "atoms_Å": "O 0.000 0.000 0.000; H 0.951 0.058 -0.100; Si -0.927 0.239 -1.302; Cl -0.520 -1.119 -2.757; Cl -0.641 2.092 -2.082; Cl -2.839 0.039 -0.691"}}, {"species": "Cl", "spin_in_ωB97M-V": "doublet"}, {"species": "SiCl2OH", "spin_in_ωB97M-V": "doublet", "in_PBE0-D3(BJ)": {"bond_lengths_Å": {"O–H": [0.96], "Si–O": [1.63], "Si–Cl": [2.04, 2.06]}, "atoms_Å": "O 0.000 0.000 0.000; H 0.380 0.557 0.682; Si -1.451 -0.683 0.308; Cl -1.670 -2.193 -1.051; Cl -1.494 -1.432 2.226"}}, {"species": "H", "spin_in_ωB97M-V": "doublet"}, {"species": "SiCl3O", "spin_in_ωB97M-V": "doublet", "in_PBE0-D3(BJ)": {"bond_lengths_Å": {"Si–O": [1.64], "Si–Cl": [2.02]}, "atoms_Å": "O 0.000 0.000 0.000; Si -1.046 -0.584 1.126; Cl -0.420 0.415 2.768; Cl -0.871 -2.583 1.346; Cl -2.964 -0.154 0.669"}}, {"species": "HCl", "spin_in_ωB97M-V": "singlet", "in_PBE0-D3(BJ)": {"bond_lengths_Å": {"Cl–H": [1.28]}, "atoms_Å": "Cl 0.000 0.000 0.000; H -1.251 0.157 -0.211"}}, {"species": "SiCl2O", "spin_in_ωB97M-V": "singlet", "in_PBE0-D3(BJ)": {"bond_lengths_Å": {"Si–O": [1.51], "Si–Cl": [2.01]}, "atoms_Å": "O 0.000 0.000 0.000; Si 1.198 -0.667 -0.622; Cl 1.656 -2.615 -0.479; Cl 2.601 0.240 -1.732"}}], "relaxed_again_in_plane_waves": {"method": "From the same search, relaxed in rev-vdW-DF2 with the spin held, and with vibrations by finite differences. Its entropy is harmonic, at 1 bar, with softer modes raised to 50 cm⁻¹.", "species": [{"species": "SiCl3OH", "in_rev-vdW-DF2": {"spin": "singlet", "entropy_at_298_K_J_per_mol_K": 355, "wavenumbers_cm⁻¹_(imaginary_as_negative)": "120 158 199 224 262 272 438 580 587 803 927 3739"}}]}, "run_times": ["search over shapes, conformers and spins, with the learned potential OrbMol-v2, 5 runs (2 to 6 atoms): 6 to 23 s each on 4 vCPUs (AMD EPYC, Intel Xeon).", "rev-vdW-DF2 relaxations and vibrations in plane waves, in the DFT code (6 atoms): 527 s on 8 vCPUs (AMD EPYC).", "single points in four functionals in plane waves, in the DFT code, 10 runs (1 to 6 atoms): 42 to 276 s each on 8 vCPUs (AMD EPYC).", "PBE0-D3(BJ) relaxations and vibrations, in the DFT code, 7 runs (1 to 6 atoms): 3 to 281 s each on 4 vCPUs (AMD EPYC).", "single points in four functionals, with PBE0's charges and bond orders, in the DFT code, 9 runs (1 to 6 atoms): 4 to 61 s each on 4 vCPUs (AMD EPYC).", "survey of the ways to fall apart, with the learned potential OrbMol-v2 (6 atoms): 34 s on 4 vCPUs (AMD EPYC).", "CCSD(T) in a triple-zeta basis, and MP2 in a quadruple-zeta one, in the DFT code, 6 runs (4 to 6 atoms): 13 to 129 s each on 8 vCPUs (AMD EPYC).", "CCSD(T) in a triple-zeta basis, and MP2 in a quadruple-zeta one, in the DFT code, 3 runs (1 to 2 atoms): 2 to 3 s each on 4 vCPUs (AMD EPYC).", "search for a saddle point, with the learned potential OrbMol-v2 (6 atoms): 61 s on 4 vCPUs (AMD EPYC).", "PBE0-D3(BJ) saddle search and vibrations, in the DFT code (6 atoms): 93 s on 4 vCPUs (AMD EPYC).", "ωB97M-V saddle search, relaxations and vibrations, in the DFT code (6 atoms): 507 s on 4 vCPUs (AMD EPYC)."]}